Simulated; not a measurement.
{"material": "amorphous SiO₂/largely crystalline HfO₂ with an oxide layer of 75% Ba and 25% Nb", "family": "dipole layers between amorphous silica and largely crystalline hafnia", "design": {"dopant": "Nb", "codopant": "Ba", "share": 75}, "added_cations_1e14_per_cm2": {"Ba": 5.44, "Nb": 1.81}, "method": "Learned potentials made this structure. NEP89 quenched the two films, and PET-MAD relaxed them, and then, with every mass set to 25 u, melted the middle of the stack at 5000 K, held it at 3200 K for 4.5 ps, cooled it to 1400 K in 9 ps and then to 100 K, and relaxed it. r²SCAN at 500 eV (PAW, Γ point, dipole correction) then relaxed it for up to 12 steps, towards 0.12 eV/Å. Atoms tagged 0 stayed where the potentials put them, and those tagged 2 moved as one body. The undoped stacks' and crystalline oxides' values were calculated beforehand in the DFT code, with the same PAW files. A threshold shift is the vacuum step of a blank, which is the same stack with a layer of HfO₂, less this stack's.", "check_against_measurements": "This method missed its check: for six elements, differences between mean shifts were 0.32 V off, where 0.25 was allowed and predicting no change gives 0.44. That supports a large change's direction, and not its size. The other quantities are unchecked. No measured shift was compared for Ba. No measured shift was compared for Nb.", "limits": "There is no silicon channel, gate metal or fixed charge, and the layer was put at the interface by hand. The potentials have no explicit long-range electrostatics. PET-MAD's energies favour large dipoles more than r²SCAN's do, so it probably exaggerates differences between layers. The slab's free faces can set its gap. The melt's height is fixed by an assumed volume for each oxide, which the added thickness mostly repeats.", "note": "This is one small glass. Its step scatters from glass to glass by 0.6 to 1.2 V, depending on the layer, so only the mean of many is a prediction. A state's shares are as the DFT code divides it among the atoms, and another division would give other shares.", "zero_of_the_shifts": "The blank only adds HfO₂ to HfO₂, which should shift nothing, yet its vacuum step lies 0.26 ± 0.05 V from that of the stack with no layer, for an unknown cause. So the zero of these shifts is unsure by about that much, and those from the blank were mostly more negative than the measured ones.", "threshold_shift_of_all_cells_V": {"mean": -1.18, "standard_error": 0.075, "cells": 127, "mean_from_the_stack_with_no_layer": -0.92}, "r2SCAN": {"vacuum_step_hafnia_less_silica_eV": -0.905, "slab_gap_eV": 3.48, "highest_filled_state_shares": {"O": 0.96, "Si": 0.0, "Hf": 0.04, "Nb": 0.0, "Ba": 0.0}, "lowest_empty_state_shares": {"O": 0.32, "Si": 0.0, "Hf": 0.08, "Nb": 0.58, "Ba": 0.02}, "threshold_shift_V": -0.362, "largest_force_left_eV_per_angstrom": 0.108, "dopants": {"Ba": {"effective_coordination_number": 5.6, "oxygen_bond_angstrom": 2.687, "share_of_its_oxygens_on_Si": 0.42, "share_of_its_oxygens_on_Hf": 0.46}, "Nb": {"effective_coordination_number": 4.48, "oxygen_bond_angstrom": 1.915, "share_of_its_oxygens_on_Si": 0.0, "share_of_its_oxygens_on_Hf": 0.73}}, "Si_O_Si_bridges": 47, "oxygens_on_one_Si": 3, "O_O_bonds": 0}, "structure_from_the_learned_potentials": {"cell_angstrom": [10.5, 10.5, 30.0], "elements": "O O Si O O O O O O Si Si O Si Si Si O O O Si O O O Si O O O Si Si O O Si O O O Si O Si O O Si O O O O O Si O Si O Si Si O O Si Si Si O O O O O Si O O O O Si Si O O O O Hf O O Hf Hf O O Hf O O O Hf O O O O O O O O O Hf O O O Hf Hf O O Hf O Hf O O Hf O Hf O Hf O O O Hf O Hf Hf O O O O O Hf Hf O Hf Hf Hf Hf O O O O O O Hf O O O O Hf O O Nb O Ba O Ba O O Ba O Ba Ba O Ba O Nb O O O O", "tags": "0111101110000010111110111110000101101110001000100110001101101110110101012112212111112221121122221122211112222121211112222211211211111122112222221111111111111111111", "positions_angstrom": [[4.499, 5.243, 8.202], [2.106, 2.532, 9.72], [5.593, 4.797, 12.25], [8.134, 9.664, 11.388], [1.372, 5.842, 12.673], [5.368, 9.921, 8.032], [7.012, 8.387, 13.234], [10.059, 1.424, 12.007], [10.013, 5.873, 10.852], [0.792, 3.009, 8.853], [7.914, 2.068, 6.578], [8.447, 5.785, 8.712], [2.76, 0.124, 5.838], [0.438, 2.083, 6.068], [8.887, 6.664, 9.985], [2.792, 8.955, 5.425], [4.06, 5.147, 12.805], [9.37, 8.173, 9.547], [10.201, 5.603, 12.464], [7.648, 6.918, 11.021], [0.269, 9.491, 11.358], [0.823, 3.657, 5.683], [4.091, 8.514, 10.875], [6.075, 1.085, 10.014], [9.394, 0.473, 9.682], [7.791, 2.311, 11.177], [2.751, 2.182, 11.154], [3.788, 9.513, 8.226], [1.086, 4.467, 8.134], [6.609, 2.054, 5.573], [2.963, 7.455, 6.255], [2.938, 5.324, 10.423], [4.731, 3.863, 5.948], [6.056, 3.261, 12.609], [4.387, 5.701, 9.74], [4.02, 1.155, 5.42], [2.612, 5.018, 11.976], [0.72, 10.379, 13.873], [5.491, 9.208, 11.291], [8.201, 5.135, 7.255], [9.337, 1.757, 5.825], [6.716, 5.608, 6.686], [2.265, 3.431, 12.141], [8.079, 3.522, 7.282], [2.84, 0.066, 7.457], [6.01, 0.874, 8.448], [4.628, 7.255, 9.969], [5.057, 2.26, 6.106], [9.622, 5.495, 6.484], [9.23, 1.813, 10.619], [6.091, 1.882, 11.458], [3.342, 8.028, 7.732], [1.396, 0.926, 5.378], [5.08, 5.308, 6.673], [0.701, 0.234, 12.338], [7.638, 6.989, 12.646], [7.493, 1.018, 7.769], [2.131, 0.865, 11.853], [3.232, 8.114, 12.126], [1.676, 6.366, 6.272], [5.525, 4.906, 10.638], [6.73, 9.622, 12.16], [9.982, 3.002, 9.804], [4.261, 6.503, 5.875], [3.423, 9.551, 9.802], [9.772, 4.239, 13.105], [0.707, 5.04, 6.622], [9.433, 9.529, 10.438], [0.707, 1.94, 7.65], [4.352, 2.088, 11.368], [5.08, 1.998, 7.719], [6.391, 0.676, 12.646], [9.014, 4.647, 23.083], [3.889, 1.857, 18.747], [7.342, 10.093, 18.898], [3.762, 2.061, 24.189], [7.262, 2.062, 24.191], [2.459, 1.638, 16.252], [5.512, 6.01, 24.564], [3.696, 0.47, 17.236], [5.53, 10.03, 20.844], [5.517, 2.111, 20.683], [8.937, 10.097, 20.984], [9.065, 8.828, 19.34], [0.258, 8.784, 22.807], [9.015, 3.205, 24.613], [3.762, 8.783, 22.804], [7.411, 7.538, 18.779], [5.663, 4.392, 17.197], [3.766, 6.062, 22.605], [7.34, 4.684, 19.114], [9.061, 4.887, 21.0], [7.257, 8.782, 22.806], [9.007, 9.896, 23.09], [7.26, 6.063, 22.605], [9.008, 0.762, 24.563], [9.23, 3.481, 17.146], [0.377, 6.264, 20.463], [5.51, 9.9, 23.093], [7.267, 3.533, 22.797], [2.011, 3.203, 24.607], [0.122, 0.996, 20.429], [5.503, 4.801, 20.895], [9.224, 3.639, 19.127], [0.532, 2.588, 19.394], [0.263, 6.064, 22.604], [5.515, 4.65, 23.082], [5.511, 0.765, 24.57], [0.259, 7.306, 24.193], [8.805, 2.143, 20.534], [3.761, 7.308, 24.193], [8.09, 0.554, 15.965], [9.006, 8.451, 24.618], [5.589, 7.312, 20.682], [2.231, 8.094, 18.274], [5.304, 1.456, 16.224], [7.376, 6.179, 20.508], [0.261, 2.06, 24.187], [2.01, 6.008, 24.56], [3.765, 3.532, 22.795], [2.011, 0.761, 24.56], [0.258, 0.813, 22.604], [5.236, 6.849, 15.908], [5.5, 3.589, 19.165], [7.257, 7.307, 24.194], [2.401, 9.439, 16.752], [3.764, 6.081, 20.445], [2.01, 9.895, 23.088], [5.609, 8.657, 19.171], [7.212, 0.993, 20.484], [1.97, 0.184, 20.911], [2.338, 6.578, 17.032], [4.244, 7.241, 18.541], [2.013, 4.995, 21.0], [3.768, 0.813, 22.606], [2.01, 8.45, 24.616], [3.863, 0.747, 20.461], [9.104, 7.402, 20.746], [7.258, 0.813, 22.607], [0.263, 3.533, 22.793], [5.508, 8.454, 24.622], [2.014, 4.647, 23.082], [9.011, 6.01, 24.562], [5.513, 3.207, 24.608], [6.756, 0.69, 17.16], [3.368, 4.695, 15.629], [0.229, 0.409, 16.288], [3.805, 4.734, 18.889], [1.587, 3.881, 17.455], [0.206, 7.876, 18.639], [5.501, 9.699, 17.245], [3.837, 2.588, 14.335], [2.173, 7.392, 20.239], [2.806, 7.721, 14.44], [8.428, 2.433, 13.91], [3.672, 9.741, 19.05], [7.813, 5.704, 16.664], [6.93, 2.055, 18.525], [4.269, 5.706, 16.894], [9.179, 6.759, 13.174], [10.406, 5.249, 18.859], [6.637, 5.752, 13.068], [10.231, 10.437, 18.795]]}, "structure_after_r2SCAN": {"cell_angstrom": [10.5, 10.5, 30.0], "elements": "O O Si O O O O O O Si Si O Si Si Si O O O Si O O O Si O O O Si Si O O Si O O O Si O Si O O Si O O O O O Si O Si O Si Si O O Si Si Si O O O O O Si O O O O Si Si O O O O Hf O O Hf Hf O O Hf O O O Hf O O O O O O O O O Hf O O O Hf Hf O O Hf O Hf O O Hf O Hf O Hf O O O Hf O Hf Hf O O O O O Hf Hf O Hf Hf Hf Hf O O O O O O Hf O O O O Hf O O Nb O Ba O Ba O O Ba O Ba Ba O Ba O Nb O O O O", "tags": "0111101110000010111110111110000101101110001000100110001101101110110101012112212111112221121122221122211112222121211112222211211211111122112222221111111111111111111", "positions_angstrom": [[4.499, 5.243, 8.202], [2.104, 2.512, 9.717], [5.622, 4.797, 12.228], [8.223, 9.643, 11.458], [1.375, 5.85, 12.618], [5.368, 9.921, 8.032], [7.026, 8.371, 13.229], [10.073, 1.393, 12.027], [10.01, 5.861, 10.83], [0.792, 3.009, 8.853], [7.914, 2.068, 6.578], [8.447, 5.785, 8.712], [2.76, 0.124, 5.838], [0.438, 2.083, 6.068], [8.889, 6.67, 9.974], [2.792, 8.955, 5.425], [4.098, 5.14, 12.765], [9.37, 8.173, 9.534], [10.213, 5.584, 12.433], [7.655, 6.916, 11.012], [0.345, 9.502, 11.269], [0.823, 3.657, 5.683], [4.162, 8.529, 10.869], [6.08, 1.103, 10.006], [9.374, 0.475, 9.685], [7.804, 2.304, 11.182], [2.758, 2.185, 11.158], [3.788, 9.513, 8.226], [1.086, 4.467, 8.134], [6.609, 2.054, 5.573], [2.963, 7.455, 6.255], [2.966, 5.333, 10.413], [4.731, 3.863, 5.948], [6.074, 3.26, 12.593], [4.413, 5.708, 9.738], [4.02, 1.155, 5.42], [2.641, 5.026, 11.967], [0.716, 10.193, 13.818], [5.599, 9.197, 11.2], [8.201, 5.135, 7.255], [9.337, 1.757, 5.825], [6.716, 5.608, 6.686], [2.261, 3.45, 12.117], [8.079, 3.522, 7.282], [2.84, 0.066, 7.457], [6.01, 0.874, 8.448], [4.66, 7.261, 9.951], [5.057, 2.26, 6.106], [9.622, 5.495, 6.484], [9.245, 1.804, 10.641], [6.103, 1.874, 11.46], [3.342, 8.028, 7.732], [1.396, 0.926, 5.378], [5.08, 5.308, 6.673], [0.726, 0.2, 12.322], [7.662, 6.987, 12.63], [7.493, 1.018, 7.769], [2.153, 0.885, 11.907], [3.333, 8.16, 12.146], [1.676, 6.366, 6.272], [5.57, 4.917, 10.617], [6.777, 9.612, 12.153], [9.995, 2.994, 9.82], [4.261, 6.503, 5.875], [3.449, 9.557, 9.807], [9.798, 4.23, 13.104], [0.707, 5.04, 6.622], [9.464, 9.528, 10.425], [0.707, 1.94, 7.65], [4.363, 2.105, 11.362], [5.08, 1.998, 7.719], [6.4, 0.658, 12.629], [8.705, 4.421, 22.835], [3.637, 1.688, 18.521], [7.054, 9.871, 18.683], [3.453, 1.834, 23.94], [6.953, 1.835, 23.942], [2.28, 1.556, 16.031], [5.202, 5.784, 24.315], [3.431, 0.326, 17.019], [5.24, 9.838, 20.616], [5.244, 1.923, 20.44], [8.649, 9.888, 20.733], [8.744, 8.553, 19.157], [-0.051, 8.558, 22.559], [8.706, 2.979, 24.364], [3.453, 8.557, 22.556], [7.09, 7.308, 18.56], [5.239, 4.141, 16.86], [3.457, 5.835, 22.356], [7.0, 4.471, 18.795], [8.727, 4.636, 20.727], [6.948, 8.556, 22.557], [8.698, 9.67, 22.842], [6.951, 5.837, 22.356], [8.699, 0.535, 24.314], [8.901, 3.225, 16.758], [0.039, 6.005, 20.207], [5.201, 9.673, 22.845], [6.958, 3.307, 22.548], [1.702, 2.976, 24.358], [-0.186, 0.759, 20.139], [5.193, 4.579, 20.623], [8.857, 3.362, 18.781], [0.146, 2.236, 18.888], [-0.046, 5.838, 22.355], [5.206, 4.423, 22.833], [5.202, 0.538, 24.321], [-0.05, 7.08, 23.945], [8.527, 1.926, 20.266], [3.452, 7.081, 23.945], [7.863, 0.256, 15.775], [8.697, 8.225, 24.369], [5.276, 7.096, 20.456], [1.883, 7.977, 18.15], [5.082, 1.206, 16.001], [7.045, 5.92, 20.26], [-0.048, 1.834, 23.938], [1.701, 5.781, 24.311], [3.456, 3.305, 22.546], [1.702, 0.535, 24.312], [-0.051, 0.586, 22.355], [5.036, 6.707, 15.842], [5.164, 3.375, 18.875], [6.948, 7.081, 23.946], [2.03, 9.362, 16.64], [3.438, 5.875, 20.212], [1.701, 9.668, 22.84], [5.286, 8.456, 18.967], [6.916, 0.795, 20.256], [1.668, 0.038, 20.642], [1.982, 6.51, 16.858], [3.88, 7.078, 18.356], [1.692, 4.754, 20.73], [3.459, 0.586, 22.357], [1.701, 8.224, 24.367], [3.578, 0.57, 20.236], [8.755, 7.155, 20.564], [6.949, 0.587, 22.358], [-0.046, 3.306, 22.544], [5.198, 8.228, 24.374], [1.705, 4.42, 22.833], [8.702, 5.783, 24.313], [5.204, 2.981, 24.36], [6.513, 0.427, 16.945], [2.992, 4.754, 15.338], [-0.037, 0.436, 16.215], [3.49, 4.567, 18.61], [1.198, 3.815, 17.078], [-0.113, 7.542, 18.544], [5.193, 9.478, 17.05], [3.824, 2.647, 14.312], [1.863, 7.188, 20.082], [2.284, 7.904, 14.311], [8.365, 2.456, 13.956], [3.376, 9.568, 18.862], [7.385, 5.596, 16.415], [6.683, 1.852, 18.272], [3.913, 5.598, 16.695], [9.211, 6.761, 13.145], [10.045, 4.958, 18.598], [6.684, 5.729, 13.065], [10.012, 10.076, 18.575]]}, "run_times": ["melt and quench of 2 cells with the learned potential PET-MAD, 64 runs (163 atoms): 2,901 to 10,385 s each on 4 vCPUs (AMD EPYC, Intel Xeon).", "r²SCAN relaxation, 127 runs (163 atoms): 127 to 1,508 s each on 16 vCPUs (AMD EPYC, Intel Xeon).", "HSE06 single point, 4 runs (163 atoms): 476 to 915 s each on 16 vCPUs (AMD EPYC, Intel Xeon)."]}